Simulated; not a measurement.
{"formula": "Zr2S3", "space_group": "P-31c", "property": "band gap", "method": {"name": "HSE06, without phonons or spin–orbit coupling", "program": "dft", "known_error": "In our tests HSE06 closed several narrow gaps, of up to 0.3 eV, and an optical one of 0.75 eV. A zero can also be false where the real crystal has a lower symmetry."}, "notes": ["The calculation keeps the crystal's symmetry, so it could miss a gap that needs orbitals or charges to order, or atoms to pair."], "structure": {"cell": {"a": 6.267, "c": 12.401}, "sites": [["Zr", "2b", 0, 0, 0], ["Zr", "2c", "1/3", "2/3", 0.25], ["Zr", "4f", "1/3", "2/3", 0.5031], ["S", "12i", 0.0026, 0.3316, 0.1257]], "relaxed_in": "r²SCAN", "starting_structure": "a calculated one from the Open Quantum Materials Database"}, "values": {"band_gap_eV": 0.0}, "ground_state": {"method": "r²SCAN", "program": "dft", "energy_above_hull_meV_per_atom": 46, "band_gap_eV": 0.0, "magnetic_order": "none"}, "notes_on_the_results": {"notes": ["The remaining notes are on the crystal's structure and ground state.", "The crystal lies 46 meV per atom above another structure of this formula, one built by analogy with a form of Zr₂Se₃, in space group C2/m."]}, "run_times": {"this_property": ["HSE06 single point with band energies (20 atoms, 48 k-points, bands at 7 k-points): 64 s on 16 vCPUs (AMD EPYC)."]}}